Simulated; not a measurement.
{"formula": "TlYCu2F8", "space_group": "I422", "property": "Bader charges", "method": {"name": "r²SCAN+U (U = 3 eV on Cu), with Bader's analysis of the density", "program": "our DFT code", "known_error": "In our tests on over 100 crystals, our DFT code's and VASP's mean charges of an element differed by 0.01 e in the median, and by about 0.3 e at most, in perchlorates, where our DFT code's match a calculation with all the electrons."}, "notes": ["A Bader charge is not an oxidation state: in a salt it's usually smaller, and in an alloy it also counts how the atoms share the space.", "Our own script averages the atoms' charges, and gives any maximum of the density on a bond between two like atoms of a non-metal or metalloid to those atoms.", "The values leave out spin–orbit coupling.", "The remaining notes are on the crystal's structure and ground state.", "In our tests on five chlorides and bromides, the gap in r²SCAN with a U was up to 1.5 eV too narrow. We have tested no fluoride, whose gap may be several eV too narrow.", "r²SCAN+U can choose the wrong magnetic order, or give one to a crystal that really has none.", "Where Cu is beyond divalent, the gap and the moments can be false: r²SCAN with a U gave both to LaCuO₃, whose films are paramagnetic metals (Wang et al., arXiv:2504.07369, 2025)."], "caution": "The crystal's structure or ground state is in some doubt; see the notes after the results.", "values": {"mean_charges_e": {"Tl": 0.91, "Y": 2.43, "Cu": 1.41, "F": -0.77}, "mean_basin_volumes_Å3": {"Tl": 26.9, "Y": 11.8, "Cu": 11.2, "F": 13.9}}, "structure": {"cell": {"a": 5.821, "c": 10.18}, "sites": [["Tl", "2a", 0, 0, 0], ["Y", "2b", 0, 0, 0.5], ["Cu", "4d", 0, 0.5, 0.25], ["F", "16k", 0.1291, 0.2999, 0.6236]], "relaxed_in": "r²SCAN+U (U = 3 eV on Cu)", "starting_structure": "a calculated one, made by putting other elements into a structure from the Materials Project or the Crystallography Open Database and relaxing it with the learned potential PET-OMat"}, "ground_state": {"method": "r²SCAN+U", "program": "our DFT code", "energy_above_hull_meV_per_atom": 38, "magnetic_order": "antiferromagnetic", "kind_of_order_is_decided_in_this_method": false}, "notes_on_the_results": {"notes": ["The remaining notes are on the crystal's structure and ground state.", "The magnetic order is undecided, since the lowest states are too close to rank with confidence.", "The gap depends on the order: in r²SCAN+U and on the same k-points, another state, with a net moment of 2.0 μB per formula unit, has a gap that is 0.14 eV narrower."]}, "run_times": {"this_property": ["Our DFT code, r²SCAN+U single point with Bader charges (24 atoms, 128 k-points, spin-polarised): 51 s on 16 vCPUs (Intel Xeon)."]}}